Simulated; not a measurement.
{"material": "amorphous Hf₅₀Sc₅₀ oxide", "nominal_atomic_percent": {"Hf": 18.18, "O": 63.64, "Sc": 18.18}, "how_its_cells_were_made": "The learned potential PET-MAD-S 1.6 cooled 6 melts of about 99 atoms (starting temperature 3900 to 4400 K) at 86 to 97 K/ps, with its pressure corrected to DFT's, to 45% of their starting temperature, and then to 300 K in a few ps. VASP, in r²SCAN+rVV10 without spin, then relaxed each glass's atoms and volume at 0 K. Springs kept the hot anions from pairing. So fast a quench leaves more disorder than a real glass has, and the composition may really crystallise or unmix.", "cell": "Number 3 of 6. One cell's values scatter about the glass's.", "atoms_in_the_cell": {"Hf": 18, "O": 63, "Sc": 18}, "structure": {"method": "A learned potential's quench, last relaxed in r²SCAN+rVV10 by our DFT code.", "cubic_cell_side_angstrom": 10.636, "positions_angstrom": {"Hf": [[2.58, 8.64, 1.46], [3.59, 0.91, 9.74], [0.3, 4.11, 7.24], [9.35, 5.52, 4.77], [1.25, 9.56, 6.93], [3.79, 3.89, 7.52], [10.07, 7.01, 8.1], [3.7, 8.96, 5.24], [10.16, 1.58, 5.09], [8.68, 10.34, 7.63], [10.37, 8.63, 3.21], [5.66, 8.13, 2.67], [4.43, 6.05, 0.23], [5.61, 1.23, 7.13], [9.42, 0.07, 0.57], [6.59, 2.88, 10.57], [2.67, 6.91, 8.51], [1.98, 6.15, 4.85]], "O": [[2.08, 2.09, 10.57], [2.29, 7.24, 0.04], [8.76, 9.47, 2.11], [5.05, 10.21, 6.23], [5.21, 1.42, 0.44], [9.09, 6.71, 9.81], [7.33, 8.79, 7.41], [6.01, 9.6, 1.37], [5.39, 4.31, 0.92], [9.2, 7.51, 4.43], [5.44, 7.59, 6.03], [10.6, 0.62, 6.95], [0.8, 2.08, 3.45], [6.52, 6.81, 1.03], [9.86, 7.14, 1.75], [0.76, 9.84, 1.61], [4.01, 2.34, 6.24], [8.07, 3.86, 0.94], [0.07, 4.46, 0.71], [1.55, 7.61, 2.87], [10.16, 10.31, 4.23], [6.29, 1.21, 3.43], [8.27, 0.46, 5.78], [4.63, 7.29, 9.27], [1.95, 3.2, 8.22], [3.38, 1.89, 2.84], [10.17, 3.12, 8.89], [4.96, 10.28, 8.94], [8.15, 9.34, 10.1], [8.43, 4.43, 3.36], [5.43, 4.84, 6.91], [8.8, 1.9, 3.52], [3.26, 8.48, 7.27], [5.71, 4.12, 3.58], [7.79, 1.24, 0.43], [3.18, 10.48, 0.83], [1.62, 8.19, 5.39], [10.04, 0.08, 9.32], [3.98, 9.43, 3.18], [0.22, 5.93, 6.15], [9.3, 3.55, 5.82], [1.07, 2.76, 5.89], [3.75, 7.04, 4.39], [6.47, 6.57, 3.62], [7.2, 0.88, 8.43], [9.15, 5.19, 7.83], [10.4, 1.71, 1.06], [9.87, 8.72, 7.0], [2.23, 0.19, 8.44], [7.6, 5.83, 5.78], [7.26, 3.94, 9.09], [3.14, 4.47, 4.35], [2.74, 5.61, 6.79], [2.77, 4.87, 1.25], [4.08, 7.27, 1.76], [3.49, 5.0, 9.34], [4.75, 2.41, 8.73], [6.68, 9.13, 4.12], [2.39, 0.01, 5.44], [0.48, 5.28, 3.58], [1.09, 8.14, 8.47], [6.71, 2.61, 6.19], [0.89, 5.59, 8.78]], "Sc": [[5.31, 8.59, 7.78], [0.7, 1.47, 8.78], [4.85, 0.5, 2.27], [7.38, 7.9, 5.55], [7.94, 10.61, 3.77], [7.42, 4.29, 7.11], [8.3, 7.76, 0.65], [9.13, 4.59, 9.86], [6.53, 10.46, 10.24], [3.88, 3.84, 2.63], [2.6, 1.98, 4.86], [5.21, 5.75, 5.09], [9.8, 3.23, 2.24], [6.9, 5.14, 2.24], [1.75, 4.08, 10.13], [7.12, 2.81, 4.27], [1.58, 1.15, 1.78], [0.88, 6.01, 1.69]]}}, "density": {"method": "The volume that VASP's r²SCAN+rVV10 gave after the learned potential's quench.", "known_error": "It was 4% from the measured density (root mean square) in 45 oxide glasses and dense films.", "g_per_cm3": 6.94}, "thermal_conductivity": {"method": "Calculated by the harmonic theory of Allen and Feldman, in r²SCAN+rVV10 without spin, by our plane-wave PAW DFT code. That relaxed the cell's atoms again at its volume, to 0.003 eV/Å, and found its force constants by perturbation theory, at 500 eV and Γ. They were interpolated to 4×4×4 wavevectors, with the long-ranged forces of the Born charges. A mode's diffusivity sums its couplings to the others by the heat flux, and we gave that sum's delta function a Gaussian's standard deviation of 1.2 meV, which is four spacings of the lower half of the modes. The modes have Bose–Einstein statistics, and the structure is frozen at every temperature. Anharmonicity, the long free paths of sound waves, any electrons' heat and a film's interfaces are left out.", "known_error": "It usually reads low, and it failed its check on films. For about 55 bulk oxide glasses at room temperature, it gave a median 0.8 of the measured value, and 0.65 to 1.1 for eight in ten. About a quarter of those were measured as diffusivities, which we multiplied by our own heat capacities. For 19 oxide and nitride films the median was 0.8 too, but that range was 0.5 to 1.6, and it predicted the changes between one laboratory's films no better than assuming none. In–Zn and In–Ga–Zn oxides read 0.45 to 0.75, and no oxide of Hf or Zr could be checked. Other temperatures are nearly unchecked, and the cold values can be much lower still, as Si₃N₄'s was at 100 K.", "at_300_k_w_per_m_k": 0.909, "along_x_y_and_z_at_300_k_w_per_m_k": [0.924, 0.909, 0.894], "by_temperature_w_per_m_k": {"100 K": 0.409, "150 K": 0.597, "200 K": 0.738, "250 K": 0.838, "300 K": 0.909, "400 K": 0.995, "500 K": 1.04, "600 K": 1.07}}, "dielectric_response": {"method": "Perturbation theory in r²SCAN+rVV10 by our DFT code, on a shifted 2×2×2 mesh, with the ions' part from the harmonic modes at Γ. One soft mode can dominate that part in a cell.", "known_error": "These weren't themselves checked against measurements. In 356 oxide cells both constants were a median 2% above those of a method in VASP, whose static constant erred by about 25% against measured oxides. That one was 1.6 to 1.8 times too high for five of nine films with much La or Zr, and only 0.4 to 0.6 of the four highest measured constants, those of Nb₂O₅, SrTa₂O₆, LaLuO₃ and a bismuth borate.", "electronic_dielectric_constant": 4.39, "static_dielectric_constant": 22.0, "mean_born_charges_e": {"Hf": 4.97, "O": -2.51, "Sc": 3.8}}, "run_times": ["r²SCAN+rVV10 relaxation, perturbation theory with a field and Allen–Feldman sums in our DFT code (99 atoms): 901 s on 16 vCPUs (AMD EPYC)."]}